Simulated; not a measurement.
{"formula": "LaY4Mg", "space_group": "P4/mmm", "property": "relaxed structure and formation energy", "method": {"name": "r²SCAN", "program": "dft", "known_error": "On alloys and other crystals with few anions or none in our tests, it missed measured formation enthalpies by 0.05 eV per atom and volumes by 1.5% on average. Its competing phases and elements may have used any of our builds. Put on one zero, their energies agreed within 0.13 meV per atom in nine of ten, but about one magnetic run in fifty ended in another state."}, "notes": ["A learned potential took the relaxation's first steps, and DFT finished it. No distortion of lower symmetry was looked for, except any that an order of spins or orbitals brings, so the crystal may be unstable against one.", "The hull is built from a list of measured and predicted phases of these elements, in the same method. Most of those were relaxed by a learned potential and then loosely by DFT, which in a few left the potential's cell as it was.", "In our tests the cohesive energies of 22 transition metals missed by 0.4 eV per atom on average, and a compound carries its elements' errors in proportion.", "The states at the Fermi level are averaged over about 0.1 eV.", "A label such as Y1 counts that element's sites, in the structure's order.", "The formation energy is relative to double hcp La, hcp Y (ferromagnetic in r²SCAN, unlike the real metal; the moments lower that metal by about 40 meV per Y atom) and hcp Mg.", "Our list of phases has no other structure of this formula, so none was compared.", "r²SCAN can give a metal moments that are too large, or that the real one lacks, and can choose the wrong order."], "structure": {"cell": {"a": 3.77, "c": 13.674}, "sites": [["La", "1a", 0, 0, 0], ["Y", "2g", 0, 0, 0.3558], ["Y", "2h", 0.5, 0.5, 0.1816], ["Mg", "1d", 0.5, 0.5, 0.5]], "relaxed_in": "r²SCAN", "before_relaxation": {"source": "a calculated one from the Alexandria database", "space_group": "P4/mmm", "cell": {"a": 3.672, "c": 14.114}, "sites": [["La", "1a", 0, 0, 0], ["Y", "2g", 0, 0, 0.355], ["Y", "2h", 0.5, 0.5, 0.1814], ["Mg", "1d", 0.5, 0.5, 0.5]]}}, "values": {"formation_energy_eV_per_atom": -0.018, "energy_above_hull_meV_per_atom": 24, "cohesive_energy_eV_per_atom": 3.71, "band_gap_eV": 0.0, "states_at_fermi_level_per_eV_per_atom": 0.93, "unenhanced_sommerfeld_coefficient_mJ_per_K2_per_mol_of_atoms": 2.19, "density_g_per_cm3": 4.43, "volume_Å3_per_atom": 32.39, "magnetic_order": "antiferromagnetic", "kind_of_order_is_decided_in_this_method": true, "net_moment_μB_per_formula_unit": 0.0, "dimensions_of_bonding": 3, "is_polar": false, "nearest_neighbours_Å": {"Y–Mg": 3.32, "Y–Y": 3.57, "La–Y": 3.64}, "neighbours": {"La": "8 Y at 3.64 Å and 4 La at 3.77 Å [cuboctahedron]", "Y1": "4 Mg at 3.32 Å and 8 Y (4 at 3.57 and 4 at 3.77 Å)", "Y2": "8 Y (4 at 3.57 and 4 at 3.77 Å) and 4 La at 3.64 Å [cuboctahedron]", "Mg": "8 Y at 3.32 Å"}, "shortest_distances_of_other_pairs_Å": {"Mg–Mg": 3.77}, "lowest_mixture_of_other_formulas": [{"formula": "Y", "share_of_atoms": 0.667}, {"formula": "LaMg", "space_group": "Pm-3m", "share_of_atoms": 0.333, "formation_energy_eV_per_atom": -0.125, "structure_is_from": "the Materials Project"}], "energy_above_that_mixture_meV_per_atom": 24}, "notes_on_the_results": {"notes": ["The relaxed crystal is itself among the listed phases, one from Alexandria."]}, "run_times": {"relaxation_and_ground_state": ["The learned potential PET-MAD, first guess at the structure, which DFT may not use (6 atoms): 9 s on 4 vCPUs (AMD EPYC).", "r²SCAN single point, 13 runs: from 8 s (6 atoms, 256 k-points, light settings) to 71 s (12 atoms, 128 k-points, spin-polarised, light settings) on 4 vCPUs (AMD EPYC), summing to 8.6 min.", "r²SCAN single point, 4 runs (12 atoms, 128 k-points, spin-polarised, light settings): 30 to 41 s each on 16 vCPUs (AMD EPYC), summing to 2.2 min.", "r²SCAN relaxation, 2 runs (6 atoms, 196 k-points, spin-polarised): 18 s (4 steps) and 24 s (8 steps) on 16 vCPUs (AMD EPYC).", "r²SCAN single point with band energies (6 atoms, 484 k-points, bands at 141 k-points, spin-polarised): 26 s on 16 vCPUs (AMD EPYC).", "Together these used 89 vCPU-minutes."]}}